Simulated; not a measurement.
{"formula": "AgNO3", "space_group": "R3c", "property": "point defect", "of": {"defect": "interstitial Cu"}, "method": {"name": "r²SCAN supercell at one k-point, searched from several starting structures in PBEsol, relaxed in VASP, given its energies by single points in our DFT code, corrected for its size, and set against HSE06's band edges", "program": "VASP 6.6.1 for the supercells' structures, with our DFT code for their energies, our DFT code for the band edges and the permittivity, and pydefect 0.10.1 for the correction", "known_error": "Twenty-nine levels of Ti to Cu, nearly all in tetrahedral semiconductors, were 0.2 eV from measured ones on average, but both in gaps of over 3.5 eV were 0.8 too high; formation energies were 0.5 eV off for Schottky and Frenkel pairs, nearly all in halides, and a like calculation of neutral oxygen vacancies was 0.8 eV off. All those tests but the oxygen vacancies' had VASP's energies for the supercells, and not our DFT code's. The cells weren't relaxed again in our DFT code, which would usually change the energies only slightly."}, "notes": ["Charges from +3 to −1 were calculated, in a supercell of 60 atoms whose images lie 9.6 Å apart. There, at one mean-value k-point, away from Γ, VASP relaxed ten defect structures with PBEsol, and then, with r²SCAN, the best at each charge that the defect held. A relaxation stops, often at its first step in the second functional, once it is predicted to gain under 4 meV more in the first or 8 meV in the second, and that gain is counted. One that runs out of steps may have up to 50 meV left. The size correction (after Kumagai and Oba) uses a static permittivity of 7.4 to 7.5 by axis.", "The remaining notes are on the crystal's structure and ground state.", "r²SCAN puts Cu's and Ag's filled d levels too high, so such a compound's gap is typically 0.8 to 1.5 eV too narrow, and can close."], "caution": "Some of these results are doubtful; see the notes after them.", "values": {"host_band_gap_eV": 3.58, "stable_charges": [1], "further_charges_may_be_stable": true, "transition_levels": [], "formation_energy_with_fermi_level_at_valence_band_top_eV": {"+1": 1.03}, "formation_energy_with_fermi_level_in_mid_gap_eV": 2.83, "growth_for_these_energies": {"chemical_potentials_from_elements_at_0_K_eV": {"Cu": -1.66}, "in_equilibrium_with": ["N₂ gas at 1000 K and 1 bar", "solid AgO from the Materials Project", "solid AgCuO₂"]}}, "structure": {"cell": {"a": 5.155, "c": 16.388}, "sites": [["Ag", "6a", 0, 0, 0], ["N", "6a", 0, 0, 0.2246], ["O", "18b", 0.1263, 0.3981, 0.3907]], "relaxed_in": "r²SCAN", "starting_structure": "a calculated one from the Materials Project"}, "ground_state": {"method": "r²SCAN", "program": "our DFT code", "energy_above_hull_meV_per_atom": 0, "magnetic_order": "none"}, "notes_on_the_results": {"notes": ["Aligned by the mean electrostatic potential, HSE06's valence-band top lies 0.92 eV below r²SCAN's, and its conduction-band bottom 0.50 eV above r²SCAN's, whose gap is 2.16 eV with the supercell's settings. Unless it is said below, a deep level stays put while those edges move, so its depth changes by that edge's shift.", "The formation energies and levels are from single points in our DFT code with r²SCAN, at the same k-point, on the structures that VASP relaxed: the perfect cell's and the defect's at charges of +2, +1, 0 and −1. The elements' energies are our DFT code's too, as the chemical potentials are. The structures, the spins, the orbitals that decide which states count and the relaxation that follows a capture are VASP's. So are r²SCAN's own gap and band edges above.", "At a charge of +1, it has 3 O at 1.92 to 1.96 Å, and one Ag atom has moved 0.9 Å away from it. At a charge of −1, it has 3 O at 1.88 to 2.19 Å.", "By these energies the crystal can't form from N₂ and O₂ at 1000 K and 1 bar (−1.03 eV for N and −1.10 eV for O), so the growth that needs the least of those gases is taken, whether or not it is the best. From its element at 0 K, whatever else that would form, it costs 1.66 eV less.", "The following capture's numbers are only for information, and aren't settled, since the energy of one of its two charges isn't. At a charge of −1 the defect can capture a hole from the valence-band top, which frees 2.68 eV. The atoms then move, by 7.7 amu^½ Å in mass-weighted distance, and give 0.94 eV to phonons, so the emission peaks at 1.75 eV. Of that relaxation, 0.29 eV is the correction for the cell's size, mostly for the ions' polarisation beyond it. The motion and its forces are only those within the cell. By the forces that set off that motion, the phonons' mean energy is 43 meV, and so the Huang–Rhys factor is 22. That makes the band 0.47 eV wide at half its height in the cold, and 0.57 eV at 300 K. The two states' parabolas cross 0.82 eV up, which is the classical barrier to capture without light. Any error in HSE06's gap passes into these energies. This capture is at the level (0/−1), 2.68 eV above the valence-band top and 0.90 eV below the conduction-band bottom. That isn't among the levels above, since the state at a charge of 0 misses being stable by 0.08 eV where it comes nearest. In that state, with one unpaired electron and 63% of the atoms' spin on one N and one O, it has 2 O at 1.86 to 1.88 Å.", "At a charge of −1 at least one starting structure didn't settle, or rearranged the whole cell, and is left out. Where Cu has a partly filled d or f shell, its levels are less sure, since r²SCAN misplaces such a shell.", "At a charge of −1, but for the move of the conduction-band bottom to HSE06's, electrons are bound hardly more deeply than in the perfect crystal, if at all, and may lie on the host. So that charge isn't counted. Whether a charge more negative than +1 is stable isn't known, since that turns on an energy that this method can't give.", "These numbers aren't settled, and are only for information. With the Fermi level at the valence-band top, the formation energy came out at 1.28 eV at a charge of +2, 3.87 eV at 0 and 6.56 eV at −1. Counted from the valence-band top, the runs put the level (+1/−1) at 2.76 eV.", "Each charge's spin was chosen at a k-point that splits degenerate levels, and in PBEsol unless another came close there, so a higher one may be the true one. Only its likeliest places were calculated, so a lower one may have been missed. Only the nearest neighbours are listed, so longer bonds may be left out. HSE06 often makes so wide a gap too narrow, by a few tenths of an eV or, in the widest, by over 2 eV, so levels may lie further from one edge or both than is given, and one just inside the true gap may be missed. The edges' error also passes into the formation energies of charged states, and of those with a shallow or localised carrier.", "Another form of this crystal is 4 meV per atom lower, so this one may be unstable to a distortion that this supercell can't hold."]}, "run_times": {"this_property": ["Our DFT code, r²SCAN single point, 6 runs: from 4 s (10 atoms, 108 k-points) to 38 s (61 atoms, 1 k-point, spin-polarised, charged cell) on 4 vCPUs, summing to 2.0 min.", "Our DFT code, HSE06 single point with band energies (10 atoms, 108 k-points, bands at 1 k-point): 16 s on 16 vCPUs (AMD EPYC).", "Our DFT code, r²SCAN single point with band energies (10 atoms, 196 k-points, bands at 4 k-points): 11 s on 4 vCPUs (Intel Xeon).", "Our DFT code, r²SCAN DFPT Γ-point phonons, permittivity and Born charges with their ground state (10 atoms, 128 k-points, further k-points of its own for the field's response): 27 s on 4 vCPUs (AMD EPYC 9R45).", "pydefect, finite-size charge corrections, 12 runs: 2 to 5 s each on 4 vCPUs, summing to 35 s.", "Its runs, timed or not, include those on the perfect crystal, and any on an element, but not those behind its hull of competing phases."]}}